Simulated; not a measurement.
{"formula": "La6Al2GeS14", "space_group": "P3", "property": "relaxed structure and formation energy", "method": {"name": "r²SCAN", "program": "dft", "known_error": "On compounds other than oxides and halides in our tests, it missed measured formation enthalpies by 0.06 eV per atom and volumes by 1.6% on average. Its competing phases and elements may have used any of our builds. Put on one zero, their energies agreed within 0.13 meV per atom in nine of ten, but about one magnetic run in fifty ended in another state."}, "notes": ["A learned potential took the relaxation's first steps, and DFT finished it. No distortion of lower symmetry was looked for, except any that an order of spins or orbitals brings, so the crystal may be unstable against one.", "The hull is built from a list of measured and predicted phases of these elements, in the same method. Most of those were relaxed by a learned potential and then loosely by DFT, which in a few left the potential's cell as it was.", "A label such as La1 counts that element's sites, in the structure's order.", "Our list of phases has no other structure of this formula, so none was compared.", "The gap in r²SCAN is typically 20 to 30% too narrow, by our tests."], "values": {"formation_energy_eV_per_atom": -2.016, "energy_above_hull_meV_per_atom": 1, "cohesive_energy_eV_per_atom": 5.32, "band_gap_eV": 2.42, "gap_is_direct": false, "least_direct_gap_eV": 2.61, "density_g_per_cm3": 4.3, "volume_Å3_per_atom": 23.66, "magnetic_order": "none", "dimensions_of_bonding": 3, "is_polar": true, "nearest_neighbours_Å": {"Ge–S": 2.18, "Al–S": 2.2, "La–S": 2.86}, "neighbours": {"La1": "8 S at 2.88 to 3.27 Å", "La2": "8 S (7 at 2.86 to 3.04 and 1 at 3.45 Å)", "Al1": "4 S (1 at 2.20 and 3 at 2.25 Å) [AlS₄ tetrahedron, angles 106 to 112°]", "Al2": "6 S (3 at 2.48 and 3 at 2.50 Å) [AlS₆ octahedron, angles 86 to 93°]", "Ge": "4 S (1 at 2.18 and 3 at 2.22 Å) [GeS₄ tetrahedron, angles 106 to 113°]", "S1 and S5": "1 Al at 2.20 to 2.25 Å and 3 La at 2.88 to 3.00 Å", "S2 and S6": "1 Ge at 2.18 to 2.22 Å and 3 La at 2.94 to 3.10 Å", "S3": "1 Al at 2.48 Å and 4 La (3 at 2.90 to 2.95 and 1 at 3.45 Å)", "S4": "1 Al at 2.50 Å and 4 La at 2.86 to 3.27 Å"}, "shortest_distances_of_other_pairs_Å": {"La–Al": 3.53, "La–Ge": 3.75}, "lowest_mixture_of_other_formulas": [{"formula": "La9Al5S21", "space_group": "R3", "share_of_atoms": 0.507, "formation_energy_eV_per_atom": -2.112, "structure_is_from": "the Materials Project"}, {"formula": "La9AlGe3S21", "space_group": "R3", "share_of_atoms": 0.493, "formation_energy_eV_per_atom": -1.919, "structure_is_by_analogy": true}], "energy_above_that_mixture_meV_per_atom": 1}, "structure": {"cell": {"a": 10.289, "c": 5.936}, "sites": [["La", "3d", 0.102, 0.2993, 0], ["La", "3d", 0.4598, 0.4321, 0.5129], ["Al", "1a", 0, 0, 0.586], ["Al", "1b", "1/3", "2/3", 0.7409], ["Ge", "1c", "2/3", "1/3", 0.0893], ["S", "1a", 0, 0, 0.2146], ["S", "1c", "2/3", "1/3", 0.7216], ["S", "3d", 0.1026, 0.5805, 0.9676], ["S", "3d", 0.1825, 0.4351, 0.512], ["S", "3d", 0.231, 0.1462, 0.7311], ["S", "3d", 0.4407, 0.1857, 0.2361]], "relaxed_in": "r²SCAN", "before_relaxation": {"source": "a guess, made by putting other elements into another crystal's structure, and relaxing or resizing it with learned potentials", "space_group": "P3", "cell": {"a": 10.314, "c": 5.916}, "sites": [["La", "3d", 0.1013, 0.3002, 0], ["La", "3d", 0.4578, 0.4301, 0.5076], ["Al", "1a", 0, 0, 0.584], ["Al", "1b", "1/3", "2/3", 0.7413], ["Ge", "1c", "2/3", "1/3", 0.0848], ["S", "1a", 0, 0, 0.2116], ["S", "1c", "2/3", "1/3", 0.7161], ["S", "3d", 0.1027, 0.5819, 0.9663], ["S", "3d", 0.1816, 0.4353, 0.5143], ["S", "3d", 0.2303, 0.1464, 0.7303], ["S", "3d", 0.4416, 0.1849, 0.2335]]}}, "notes_on_the_results": {"notes": ["Through its 8 S, La1 shares faces with 2 La and 1 Al, edges with 4 La and 1 Al, and corners with 6 La, 2 Al and 1 Ge. Through its 8 S, La2 shares faces with 2 La and 1 Al, edges with 4 La and 1 Ge, and corners with 6 La, 2 Al and 1 Ge. Through its 4 S, Al1 shares edges with 3 La, and corners with 6 La. Through its 6 S, Al2 shares faces with 6 La, and corners with 6 La. Through its 4 S, Ge shares edges with 3 La, and corners with 6 La.", "The formation energy is relative to double hcp La, fcc Al, diamond Ge and orthorhombic S₈.", "The relaxed crystal is itself among the listed phases, one built by analogy with a form of Y₆Al₂SiS₁₄.", "No moments survive from a start with parallel spins.", "The band gap is indirect, from Γ to K. The least direct gap lies at K."]}, "run_times": {"relaxation_and_ground_state": ["The learned potential PET-MAD, first guess at the structure, which DFT may not use (23 atoms): 10 s on 4 vCPUs (AMD EPYC).", "r²SCAN single point (23 atoms, 24 k-points, spin-polarised): 41 s on 4 vCPUs (AMD EPYC).", "r²SCAN single point (23 atoms, 112 k-points): 16 s on 16 vCPUs (AMD EPYC).", "r²SCAN relaxation (23 atoms, 24 k-points, 6 steps): 16 s on 16 vCPUs (AMD EPYC).", "r²SCAN single point with band energies, 3 runs (23 atoms, 24 k-points): from 27 s (bands at 33 k-points) to 30 s (bands at 58 k-points) on 16 vCPUs (AMD EPYC), summing to 84 s.", "Together these used 34 vCPU-minutes."]}}